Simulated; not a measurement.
{"compound": "Zn(C7H10N2)(acac)2", "formula": "C17H24N2O4Zn", "g_per_mol": 385.8, "ligands_with_charges_guessed_from_their_bond_lengths": {"C7H10N2": "CN(C)c1ccncc1, bound by 1 N", "acac": "CC(=O)C=C(C)[O-], bound by 2 O"}, "crystal": "The start is a measured structure (at 293 K, Anthony and Radhakrishnan, 2001, doi:10.1039/b101248g; COD 7114841). As it's used here, it's in Fdd2 and is made of molecules, with 2 C17H24N2O4Zn in a primitive cell.", "method": "Plane-wave PAW DFT in VASP 6.6.1, at 520 eV, without spin–orbit coupling. rev-vdW-DF2 relaxed the crystal, with its cell and in its starting symmetry unless a mode at Γ proved clearly unstable, and the free molecule. r²SCAN-D4, r²SCAN+rVV10 and, in all but the dearest crystals, PBE0-D4 are single points on those structures. The compound is taken to stay this crystal and to evaporate whole: melting, other crystal forms, the loss of a ligand and decomposition weren't calculated, so a value doesn't show that it can be sublimed. Each molecule is in a cube that keeps it over 9 Å from its images, with a dipole correction. The crystal's k-mesh is 2×2×1 for its energies, in a primitive cell of 8.0×8.0×14.7 Å. PBE0's exact exchange is cut off at 7 Å in both phases. No larger or smaller molecule was tried in the vapour. Its vibrations weren't calculated, so it has no vapour pressure, and the crystal's stability is untested.", "known_errors": ["In a check against measurements, rev-vdW-DF2 met our marks for enthalpies and temperatures, but missed our mark for changes between like compounds. They're mostly halides, carbonyls, cyclopentadienyls and β-diketonates, with no amide or alkoxide. Some vibrations, single points and gases' shapes were redone after its first scores.", "On 69 measured crystals the enthalpy's mean error was 13% in rev-vdW-DF2, 13% in r²SCAN-D4, 19% in r²SCAN+rVV10 and 11% in PBE0-D4, with biases of +8%, +3%, +17% and +3%. Part of that is the measurements', as two of one compound differ by 13% on average, in the 39 that have several. In rev-vdW-DF2 the change between 92 like pairs was off by 14 kJ/mol (81% of its mean size), with the right sign in 40 of the 53 changes of 10 kJ/mol or more.", "On 29, the kelvins at which a measured pressure is reached were off by 8%, 12%, 8% and 12%, in that order of methods, and the pressures by a mean 1.0, 1.6, 1.0 and 1.7 powers of ten. For the 16 metal-organics, hypothetical packings included, log10 of the calculated pressure over the measured one averaged +1.2, +1.9, +0.1 and +2.4, and 9 M(acac)3's entropies of sublimation were 12 to 20% too high, which r²SCAN+rVV10's high enthalpies offset.", "Hypothetical packings were off by 24% in 25 enthalpies and 15% in 6 temperatures, in rev-vdW-DF2. The worst temperature, ZrBr4's, was off by -44%.", "A second DFT program, our DFT code, repeated 44 early crystals' static energies on the same structures. It differed by a mean 1.5% in r²SCAN+rVV10, but was always lower in rev-vdW-DF2: by 4 to 7% for compounds with carbon, and by up to 18% for halides.", "In small crystals, 680 eV (six tested) or finer grids (five) moved the static energies by 0.6% at most. Another 3 Å on the least vacuum and the mesh's least repeat (eleven) moved them by up to 0.3%, or 2% in SbI3. A larger cell for the vibrations moved six crystals' entropies by up to 1.6%, and their lowest optical modes by up to 7%, but in 39 whose first cell had forces of over 0.04 eV/Å it moved the entropy by up to 6%, and in 17 of those a low mode by 10 to 58%. ", "For a random 30 early molecules of over 35 atoms, a longer search of the gas's shapes, from another seed, gained at most 0.6 kJ/mol (0.3% of the static energy). "], "spin": {"net_unpaired_electrons": "0", "about": "No other spin of the crystal's own molecule was calculated."}, "sublimation": [{"change": "Zn(C7H10N2)(acac)2, crystal → Zn(C7H10N2)(acac)2, gas", "static_energy_kJ_per_mol": {"rev-vdW-DF2": 195.5, "r²SCAN-D4": 187.7, "r²SCAN+rVV10": 207.3, "PBE0-D4": 176.5, "range": "30.8 kJ/mol, 16% of their mean size"}, "enthalpy_at_298_K_kJ_per_mol_guessed_as_2RT_less": {"rev-vdW-DF2": 190.5, "r²SCAN-D4": 182.8, "r²SCAN+rVV10": 202.3, "PBE0-D4": 171.5, "range": "30.8 kJ/mol, 16% of their mean size"}}], "parts_of_the_first_static_energy_kJ_per_mol": {"parting_the_rigid_molecules_in_rev-vdW-DF2": 203.5, "their_relaxing_in_the_gas_in_rev-vdW-DF2": -8.1, "the_D4_term_of_r²SCAN-D4": 94.9, "the_D4_term_of_PBE0-D4": 160.5}, "in_rev-vdW-DF2": {"mean_bonds_Å": {"measured": {"Zn–O": 2.028, "Zn–N": 2.033}, "relaxed_crystal": {"Zn–O": 2.051, "Zn–N": 2.047}, "gas": {"Zn–O": 2.046, "Zn–N": 2.06}}, "crystal": {"density_g_per_cm3": 1.484, "short_contacts_between_molecules_Å": {"C···H": 2.52, "H···H": 2.08, "O···H": 2.44, "Zn···C": 4.17}, "space_group": "Fdd2", "hall_symbol": "F 2 -2d", "cell_Å_and_degrees": [11.337, 27.184, 11.204, 90.0, 90.0, 90.0], "fractional_sites": "Zn 0.2500 0.7500 0.4861; O 0.1089 0.7014 0.4762; O 0.8519 0.7011 0.8973; N 0.2500 0.7500 0.0433; N 0.7500 0.7500 0.1687; C 0.8557 0.7559 0.3553; C 0.2038 0.6403 0.3559; C 0.7500 0.7500 0.4222; C 0.8506 0.7560 0.2322; C 0.1076 0.6605 0.4196; C 0.8176 0.6605 0.8485; C 0.9936 0.6319 0.4251; C 0.9117 0.6329 0.7802; C 0.1392 0.7484 0.1092; H 0.9416 0.7607 0.3978; H 0.1888 0.6053 0.3106; H 0.9302 0.7617 0.1796; H 0.9742 0.6228 0.5190; H 0.9963 0.5978 0.3729; H 0.9208 0.6553 0.3926; H 0.9671 0.6588 0.7298; H 0.3745 0.6052 0.2193; H 0.9699 0.6137 0.8442; H 0.0763 0.7754 0.0725; H 0.1561 0.7570 0.2033; H 0.0974 0.7116 0.1048"}, "gas": {"Zn(C7H10N2)(acac)2": {"search": "The learned potential OrbMol-v2 relaxed 24 shaken starts, with any groups turned, and no other isomer tried. DFT relaxed the shape that it has in the crystal's start, and the potential's lowest. They ended within 0.3 kJ/mol.", "ligand_atoms_at_bonding_distance": "Zn has 1 N and 4 O", "dipole_D": 7.63, "structure_Å": "Zn 0.522 0.554 -0.067; O 1.960 -0.626 0.880; O 0.800 1.975 1.320; O 1.747 0.725 -1.646; O -0.854 1.799 -1.021; N -3.756 -3.982 0.480; N -0.886 -0.939 0.113; C -3.152 -1.707 -0.137; C -1.469 -3.191 0.727; C 2.876 1.150 2.189; C 0.689 2.629 -2.644; C -2.823 -2.993 0.361; C -2.173 -0.737 -0.243; C -0.559 -2.159 0.592; C 2.879 -0.142 1.624; C 1.852 2.105 2.040; C 1.721 1.682 -2.497; C -0.523 2.640 -1.925; C 4.046 -1.063 1.909; C 1.961 3.418 2.783; C 2.926 1.762 -3.408; C -1.546 3.713 -2.228; C -3.373 -5.287 0.994; C -5.136 -3.733 0.093; H -4.166 -1.457 -0.442; H -1.118 -4.145 1.118; H 3.722 1.421 2.820; H 0.827 3.402 -3.401; H -2.399 0.259 -0.628; H 0.488 -2.284 0.872; H 3.671 -1.998 2.353; H 4.789 -0.614 2.581; H 4.530 -1.329 0.956; H 1.956 4.245 2.056; H 2.866 3.483 3.401; H 1.073 3.546 3.421; H 3.832 1.890 -2.796; H 2.857 2.584 -4.133; H 3.034 0.808 -3.946; H -2.501 3.239 -2.502; H -1.230 4.387 -3.036; H -1.727 4.300 -1.314; H -2.609 -5.765 0.357; H -4.255 -5.936 1.016; H -2.972 -5.217 2.020; H -5.584 -2.920 0.690; H -5.215 -3.462 -0.974; H -5.724 -4.642 0.259"}}}, "run_times": ["r²SCAN single point on a molecule, to choose its spin, in VASP (48 atoms): 90 s on 16 vCPUs (AMD EPYC).", "rev-vdW-DF2 relaxation of a crystal and its cell in VASP (96 atoms): 722 s on 16 vCPUs (AMD EPYC).", "single points on a crystal, up to r²SCAN+rVV10, in VASP (96 atoms): 313 s on 16 vCPUs (AMD EPYC).", "single points on a crystal, up to PBE0, in VASP (96 atoms): 2,853 s on 16 vCPUs (AMD EPYC).", "rev-vdW-DF2 single point on a molecule in its crystal's shape, in VASP (48 atoms): 212 s on 16 vCPUs (AMD EPYC).", "a search of a molecule's shapes, with the learned potential OrbMol-v2 (48 atoms): 64 s on 8 vCPUs (Intel Xeon).", "rev-vdW-DF2 relaxation of a molecule in VASP, 2 runs (48 atoms): 842 to 3,307 s each on 16 vCPUs (AMD EPYC).", "single points on a molecule, up to r²SCAN+rVV10, in VASP (48 atoms): 767 s on 16 vCPUs (AMD EPYC).", "single points on a molecule, up to PBE0, in VASP (48 atoms): 551 s on 16 vCPUs (Intel Xeon)."]}